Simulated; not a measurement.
{"formula": "Li2O", "space_group": "Fm-3m", "property": "relaxed structure and ground state", "method": {"name": "PBEsol", "program": "VASP 6.6.1", "in_general": "The crystal is relaxed with density functional theory in VASP, a plane-wave PAW code, using PBEsol, a GGA functional, with spin. DFT starts from a learned potential's guess (PET-MAD or PET-OMat) where that lies near the starting structure, and from the starting structure too where the guess goes far. A few collinear magnetic orders are tried wherever a moment survives, and the relaxation keeps the starting symmetry unless such an order lowers it. All this is at 0 K, for perfectly ordered crystals, without zero-point energy, spin–orbit coupling, a Hubbard U or long-range dispersion forces. VASP gives the energies, forces and stresses, and our own optimiser moves the atoms and the cell, with the stress corrected for the finite cutoff."}, "structure": {"cell": {"a": 4.583}, "sites": [["Li", "8c", 0.25, 0.25, 0.25], ["O", "4a", 0, 0, 0]], "relaxed_in": "PBEsol", "starting_structure": "a measured one from the Crystallography Open Database", "before_relaxation": {"space_group": "Fm-3m", "cell": {"a": 4.614}, "sites": [["Li", "8c", 0.25, 0.25, 0.25], ["O", "4a", 0, 0, 0]]}}, "values": {"volume_Å3_per_atom": 8.02, "density_g_per_cm3": 2.06, "formation_energy_eV_per_atom": -1.87, "band_gap_eV": 4.87, "least_direct_gap_eV": 5.32, "magnetic_order": "none"}, "measured": ["Measured at an unlisted temperature: a = 4.614 Å (David et al., Journal of the American Chemical Society, 2007; COD 4121514). The relaxed volume is 2.0% smaller."], "notes_on_the_results": {"notes": ["Relaxed Li₂O: space group Fm-3m, 3 atoms in the primitive cell, 8.02 Å³ per atom, 2.06 g/cm³", "Neighbours: Li has 4 O at 1.98 Å [LiO₄ tetrahedron]. O has 8 Li at 1.98 Å [OLi₈ cube]. The shortest Li–Li distance is 2.29 Å.", "Formation energy: −1.870 eV per atom, from bcc Li (space group Im-3m) and O₂ molecules.", "Magnetism: no moments survive from a start with parallel spins.", "Band gap (PBEsol): 4.87 eV, indirect, from Γ to X. The least direct gap is 5.32 eV, at Γ."]}, "run_times": {"this_calculation": ["VASP, PBEsol single point, 2 runs (3 atoms): 5 s (9×9×9 k-mesh) and 6 s (6×6×6 k-mesh, spin-polarised, light settings) on 16 vCPUs (AMD EPYC).", "The learned potential PET-OMat, finite-difference Hessian to precondition DFT's relaxation (3 atoms): 9 s on 4 vCPUs (AMD EPYC).", "VASP, PBEsol relaxation (3 atoms, 6×6×6 k-mesh, 3 steps): 9 s on 16 vCPUs (AMD EPYC).", "VASP, PBEsol single point with band energies (3 atoms, 7×7×7 k-mesh, bands at 121 k-points): 10 s on 16 vCPUs (AMD EPYC).", "Together these used 8.6 vCPU-minutes."]}}